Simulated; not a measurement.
{"formula": "Ca2MnAsO6", "space_group": "P2_1/m", "property": "effective masses", "method": {"name": "r²SCAN+U without spin–orbit coupling or phonons, as the bare bands' conductivity masses, averaged over each edge's carriers at 300 K", "program": "The DFT code and BoltzTraP2 26.3.1"}, "notes": ["A carrier's mass is the harmonic mean over directions.", "The distance to the next band is the least at one k-point, among the states within 0.1 eV of the edge.", "The moments are held in their order, which a real crystal may have lost at 300 K. Another order, even of nearly the same energy, can halve or double a heavy mass.", "These masses can depend strongly on the U, and with the same U two codes differed by a quarter in one of our tests. Real carriers in such a crystal may hop as small polarons, which are left out.", "The remaining notes are on the crystal's structure and ground state.", "In our tests on oxides, the gap in r²SCAN with a U missed measured ones by 0.5 eV on average, and was about as often too wide as too narrow.", "r²SCAN+U can choose the wrong magnetic order, or give one to a crystal that really has none."], "caution": "Some of these results are doubtful; see the notes after them.", "values": {"electron_mass_mₑ": 1.2, "electron_masses_by_direction_mₑ": {"along b": 0.72, "at 6° from [101]": 1.3, "at 7° from [10−1]": 2.4}, "electron_density_of_states_mass_mₑ": 1.2, "effective_density_of_conduction_states_at_300_K_per_cm3": 3.4e+19, "distance_to_the_next_conduction_band_of_its_spin_eV": 0.09, "hole_mass_mₑ": 6.4, "hole_masses_by_direction_mₑ": {"at 8° from [10−1]": 3.6, "at 8° from [101]": 8.7, "along b": 13}, "hole_density_of_states_mass_mₑ": 6.3, "effective_density_of_valence_states_at_300_K_per_cm3": 4e+20, "distance_to_the_next_valence_band_of_its_spin_eV": 0.0}, "structure": {"cell": {"a": 5.401, "b": 7.392, "c": 5.418, "beta": 93.32}, "sites": [["Ca", "2e", 0.0154, 0.25, 0.5419], ["Ca", "2e", 0.503, 0.25, 0.0399], ["Mn", "2a", 0, 0, 0], ["As", "2d", 0.5, 0, 0.5], ["O", "2e", 0.5876, 0.25, 0.4774], ["O", "2e", 0.9335, 0.25, 0.9768], ["O", "4f", 0.2192, 0.0421, 0.2968], ["O", "4f", 0.3196, 0.0395, 0.7619]], "relaxed_in": "r²SCAN+U (U = 1.7 eV on Mn)", "starting_structure": "a calculated one from the Open Quantum Materials Database"}, "ground_state": {"method": "r²SCAN+U", "program": "dft", "energy_above_hull_meV_per_atom": 95, "magnetic_order": "antiferromagnetic"}, "notes_on_the_results": {"notes": ["The gap of these bands, 1.57 eV, is well under HSE06's, 2.84, but HSE06 can overstate the gaps of such compounds, so either may be the nearer.", "The magnetic cell is twice as large as the crystal's primitive cell. That folds the bands, so the next band can be the same one, brought from another wavevector."], "on_the_method": {"known_error": "We have no test on magnets or on bands as narrow as its holes', whose masses depend strongly on the functional and the U, and whose real carriers often hop as small polarons."}}, "run_times": {"this_property": ["r²SCAN+U single point with band energies, 5 runs (40 atoms, 96 k-points, spin-polarised): from 52 s (bands at 46 k-points) to 3.9 min (bands at 252 k-points) on 16 vCPUs (AMD EPYC), summing to 13 min.", "BoltzTraP2, band interpolation and Boltzmann transport (40 atoms, 8 bands, 543 irreducible k-points): 6 s on 4 vCPUs (AMD EPYC).", "Together these used 3.3 vCPU-hours."]}}